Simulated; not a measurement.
{"material": "amorphous Al₁O₁.₂₉N₀.₁₄ on Si₃Ge", "family": "amorphous insulators on silicon, germanium and other cubic channels", "design": {"channel": "Si3Ge", "host": "Al", "guest": "Al", "share": 0.1, "nitrogen": 0.1}, "what": "one periodic stack of amorphous Al₁O₁.₂₉N₀.₁₄ and Si₃Ge(001), with two interfaces", "formula": "Al58Ge24N10O88Si64", "method": "A stack is periodic, with two abrupt interfaces on Si₃Ge(001), and has no native oxide, interlayer, hydrogen or fixed charge. The insulator has just enough extra anions to take the electrons of the faces' cut bonds. The channel is an unstrained, ordered cell of eight atoms, and not a random alloy. The insulator was melted and quenched between the faces by the learned potential PET-MAD, with every mass set to 25 u, under restraints that keep the channel whole, its back bonds free of anions, the anions apart and the film unpolarised. Then r²SCAN relaxed it for up to about eight steps at one k-point, with the channel's inner planes held, and lined up the two sides by the potentials at their atoms. The insulator's edges are medians over 6 cells of the glass alone, which PET-MAD quenched and r²SCAN relaxed. They are from PBE0 with 1/ε∞ of exact exchange, in one snapshot of PET-MAD's zero-point and 300 K vibrations. The channel's edges are HSE06's at r²SCAN's lattice, with the valence edge raised as spin–orbit coupling raises r²SCAN's. The code is our DFT code, but for the channel's lattice and spin–orbit shift and the glass's ε∞, which are VASP's.", "check_against_measurements": {"summary": "This method failed its check, against internal photoemission from one group on 12 channels and photoemission from seven groups on silicon. Between channels, a change in the insulator's conduction edge over the channel's valence edge was 0.68 eV off (root mean square), where 0.5 was allowed and predicting no change gives 0.70. A change of insulator was 0.69 eV off for electrons, against 0.64, and 0.87 for holes, against 0.92. Without silica, both were about twice as far off as predicting no change. Against internal photoemission, the conduction edges of insulators other than silica lay 0.5 eV too low on silicon, on average, and 0.5 eV too high on germanium. Barriers for holes were 0.7 eV too high on average, and Al₂O₃'s and HfO₂'s on silicon 0.9 to 2.3 eV too high. Nine of the alloy channels weren't compared, SiGe among them. The channel's gap, which the barrier for electrons subtracts, is unchecked, as are the density, the permittivity and the bonds.", "properties": {}}, "caveats": ["The potential feels no long-range field, and it sets where the ions near the interface end up, and so the interface's dipole. Melting eight pairs again in r²SCAN moved their mean barriers by up to 0.7 eV, and the standard errors leave that out.", "A stack has a gap if r²SCAN gives it over 0.3 eV at its one k-point. The others are averaged in, and the mean is unsound if they are the majority.", "By our own rule, a cell is partly crystallised if its cations' strongest Bragg peak is over half a perfect crystal's. Glassy ones have 0.15 to 0.4 of it, and some lie between.", "The hybrid's gaps of these glasses can miss those of real films by about 2 eV either way. Silica's is 9.9 eV against a measured 8.9 (Afanas'ev and Stesmans, 2000)."], "against_photoemission": "This very pair wasn't compared. In the check's Al₂O₃ on Si, the insulator's conduction edge over the channel's valence edge is 1.37 eV below the median of 4 series of measurements (whose values span 0.6 eV), and the barrier for holes is 1.87 eV above the median of 6 series of measurements (whose values span 1.0 eV). Nitrogen moves the valence edge, and this design may miss by another amount.", "this_stack": {"electron_barrier_ev": null, "hole_barrier_ev": null, "r2scan_gap_at_one_k_point_ev": 0.866}, "mean_of_all_stacks": {"electron_barrier_ev": null, "hole_barrier_ev": null, "percent_with_a_gap": 80.0}, "partly_crystallised": false, "strongest_bragg_peak_of_the_cations": 0.22, "mean_atom_of_the_channel_faces": {"bonds_to_insulator_anions": 2.0, "bonds_to_insulator_cations": 0.188, "bonds_along_the_face": 0.0, "share_with_under_four_bonds": 0.0}, "largest_force_left_ev_angstrom": 0.05, "quench_ps": 13.8, "structure_from_learned_potential": {"lattice_angstrom": [[10.99, 0.0, 0.0], [0.0, 10.99, 0.0], [0.0, 0.0, 31.646]], "sites_fractional": [["Si", 0.0061, 0.9878, 0.4299], ["Si", 0.2895, 0.2866, 0.4364], ["Si", 0.9826, 0.474, 0.4399], ["Si", 0.2887, 0.7888, 0.4416], ["Si", 0.5032, 0.0058, 0.4395], ["Si", 0.7884, 0.2595, 0.4325], ["Si", 0.5055, 0.477, 0.4356], ["Si", 0.7898, 0.7939, 0.4412], ["Ge", 0.1322, 0.3802, 0.3946], ["Si", 0.3874, 0.136, 0.3933], ["Ge", 0.1416, 0.868, 0.3913], ["Si", 0.3946, 0.6359, 0.3984], ["Ge", 0.6357, 0.3649, 0.3907], ["Si", 0.8977, 0.1303, 0.3882], ["Ge", 0.6341, 0.8805, 0.3958], ["Si", 0.882, 0.6309, 0.3985], ["Si", 0.0123, 0.2588, 0.3463], ["Ge", 0.2586, 0.0078, 0.3485], ["Si", 0.0036, 0.7467, 0.3495], ["Ge", 0.2582, 0.5132, 0.3509], ["Si", 0.5047, 0.251, 0.3465], ["Ge", 0.7561, 0.0071, 0.3483], ["Si", 0.5072, 0.7551, 0.3498], ["Ge", 0.7556, 0.5078, 0.3498], ["Si", 0.1236, 0.1264, 0.3039], ["Si", 0.3764, 0.3736, 0.3039], ["Si", 0.1236, 0.6264, 0.3039], ["Si", 0.3764, 0.8736, 0.3039], ["Si", 0.6236, 0.1264, 0.3039], ["Si", 0.8764, 0.3736, 0.3039], ["Si", 0.6236, 0.6264, 0.3039], ["Si", 0.8764, 0.8736, 0.3039], ["Si", 0.9986, 0.0014, 0.2614], ["Si", 0.2514, 0.2486, 0.2614], ["Si", 0.9986, 0.5014, 0.2614], ["Si", 0.2514, 0.7486, 0.2614], ["Si", 0.4986, 0.0014, 0.2614], ["Si", 0.7514, 0.2486, 0.2614], ["Si", 0.4986, 0.5014, 0.2614], ["Si", 0.7514, 0.7486, 0.2614], ["Ge", 0.1236, 0.3736, 0.218], ["Si", 0.3764, 0.1264, 0.218], ["Ge", 0.1236, 0.8736, 0.218], ["Si", 0.3764, 0.6264, 0.218], ["Ge", 0.6236, 0.3736, 0.218], ["Si", 0.8764, 0.1264, 0.218], ["Ge", 0.6236, 0.8736, 0.218], ["Si", 0.8764, 0.6264, 0.218], ["Si", 0.9986, 0.2486, 0.1736], ["Ge", 0.2514, 0.0014, 0.1736], ["Si", 0.9986, 0.7486, 0.1736], ["Ge", 0.2514, 0.5014, 0.1736], ["Si", 0.4986, 0.2486, 0.1736], ["Ge", 0.7514, 0.0014, 0.1736], ["Si", 0.4986, 0.7486, 0.1736], ["Ge", 0.7514, 0.5014, 0.1736], ["Si", 0.1236, 0.1264, 0.1302], ["Si", 0.3764, 0.3736, 0.1302], ["Si", 0.1236, 0.6264, 0.1302], ["Si", 0.3764, 0.8736, 0.1302], ["Si", 0.6236, 0.1264, 0.1302], ["Si", 0.8764, 0.3736, 0.1302], ["Si", 0.6236, 0.6264, 0.1302], ["Si", 0.8764, 0.8736, 0.1302], ["Si", 0.9933, 0.0097, 0.0897], ["Si", 0.2443, 0.2524, 0.0862], ["Si", 0.9946, 0.503, 0.0867], ["Si", 0.2497, 0.7475, 0.0898], ["Si", 0.4919, 0.0119, 0.0874], ["Si", 0.7433, 0.2546, 0.0858], ["Si", 0.4965, 0.5065, 0.0875], ["Si", 0.742, 0.7514, 0.0886], ["Ge", 0.1129, 0.3733, 0.0407], ["Si", 0.3704, 0.137, 0.0414], ["Ge", 0.1154, 0.8727, 0.0525], ["Si", 0.3754, 0.6343, 0.0444], ["Ge", 0.6063, 0.377, 0.0414], ["Si", 0.8725, 0.13, 0.0441], ["Ge", 0.6118, 0.8775, 0.0468], ["Si", 0.8612, 0.6246, 0.0458], ["Si", 0.9695, 0.2635, 0.9963], ["Ge", 0.2523, 0.9781, 0.0067], ["Si", 0.9664, 0.777, 0.0112], ["Ge", 0.2616, 0.4933, 0.0015], ["Si", 0.4595, 0.2858, 0.9941], ["Ge", 0.7579, 0.9831, 0.0037], ["Si", 0.4736, 0.7803, 0.0007], ["Ge", 0.7602, 0.4793, 0.9967], ["O", 0.9494, 0.9653, 0.7923], ["Al", 0.5596, 0.0815, 0.8351], ["O", 0.0857, 0.4536, 0.8198], ["Al", 0.7855, 0.964, 0.7924], ["Al", 0.6278, 0.1327, 0.927], ["N", 0.2447, 0.5686, 0.7389], ["O", 0.392, 0.3883, 0.4495], ["Al", 0.011, 0.8315, 0.7646], ["Al", 0.307, 0.7231, 0.5369], ["O", 0.0794, 0.0284, 0.4713], ["O", 0.4987, 0.4671, 0.7304], ["Al", 0.3114, 0.9444, 0.7847], ["Al", 0.4795, 0.4684, 0.8552], ["O", 0.2168, 0.2257, 0.5983], ["Al", 0.1495, 0.7717, 0.8407], ["O", 0.0157, 0.6532, 0.5661], ["O", 0.94, 0.8847, 0.5553], ["O", 0.5275, 0.7477, 0.8265], ["O", 0.7537, 0.7858, 0.4908], ["O", 0.2412, 0.7554, 0.4886], ["O", 0.2153, 0.6077, 0.6452], ["O", 0.6787, 0.9645, 0.8355], ["Al", 0.9539, 0.0496, 0.5661], ["Al", 0.7528, 0.7262, 0.7419], ["O", 0.0086, 0.7583, 0.6349], ["O", 0.7269, 0.0669, 0.754], ["O", 0.7124, 0.6861, 0.8811], ["Al", 0.3455, 0.2764, 0.6325], ["Al", 0.2695, 0.7386, 0.7218], ["Al", 0.238, 0.0593, 0.5903], ["N", 0.2644, 0.0484, 0.7426], ["Al", 0.6417, 0.1003, 0.7055], ["O", 0.3642, 0.8711, 0.9863], ["O", 0.1561, 0.3831, 0.8974], ["O", 0.6219, 0.2538, 0.7242], ["Al", 0.0962, 0.655, 0.9308], ["O", 0.8727, 0.3745, 0.45], ["N", 0.8618, 0.3608, 0.9764], ["O", 0.3468, 0.5752, 0.5437], ["Al", 0.9971, 0.5894, 0.6181], ["O", 0.5626, 0.894, 0.6277], ["O", 0.7572, 0.803, 0.7905], ["N", 0.8741, 0.3984, 0.8785], ["O", 0.7064, 0.0232, 0.954], ["O", 0.5504, 0.7279, 0.9618], ["Al", 0.1022, 0.0874, 0.922], ["O", 0.6385, 0.2979, 0.5326], ["O", 0.9413, 0.173, 0.6077], ["Al", 0.764, 0.4412, 0.6416], ["O", 0.9896, 0.5619, 0.6759], ["Al", 0.0624, 0.8178, 0.5851], ["Al", 0.3626, 0.4568, 0.7587], ["O", 0.4242, 0.5208, 0.805], ["O", 0.3745, 0.8795, 0.8905], ["Al", 0.2854, 0.1666, 0.7847], ["Al", 0.5784, 0.2781, 0.5849], ["O", 0.5196, 0.0882, 0.8891], ["Al", 0.0988, 0.5592, 0.7766], ["Al", 0.2269, 0.2684, 0.8655], ["O", 0.2381, 0.236, 0.4804], ["Al", 0.5127, 0.8438, 0.679], ["N", 0.3461, 0.819, 0.6781], ["O", 0.8647, 0.3442, 0.6713], ["O", 0.2987, 0.3075, 0.7555], ["Al", 0.9895, 0.4063, 0.701], ["Al", 0.01, 0.3217, 0.7861], ["O", 0.8944, 0.7847, 0.725], ["O", 0.6278, 0.4729, 0.6676], ["O", 0.1693, 0.9159, 0.8156], ["O", 0.0399, 0.7059, 0.9762], ["O", 0.7846, 0.0385, 0.5425], ["O", 0.3532, 0.7965, 0.7661], ["Al", 0.817, 0.2111, 0.6388], ["Al", 0.3074, 0.7284, 0.629], ["O", 0.6093, 0.7388, 0.7081], ["O", 0.5918, 0.5093, 0.4755], ["Al", 0.3683, 0.0315, 0.8797], ["O", 0.8969, 0.8966, 0.4443], ["O", 0.511, 0.006, 0.6959], ["Al", 0.813, 0.5534, 0.8957], ["O", 0.6355, 0.2149, 0.8183], ["Al", 0.6112, 0.5673, 0.7124], ["Al", 0.0017, 0.7217, 0.6874], ["Al", 0.4072, 0.6837, 0.8027], ["O", 0.739, 0.5726, 0.743], ["O", 0.3825, 0.9087, 0.4572], ["N", 0.3604, 0.3859, 0.9718], ["Al", 0.4535, 0.5262, 0.5782], ["Al", 0.7162, 0.2282, 0.7705], ["Al", 0.1628, 0.1195, 0.5036], ["O", 0.7456, 0.1807, 0.4716], ["N", 0.4358, 0.5821, 0.8988], ["O", 0.0383, 0.5095, 0.4857], ["Al", 0.8656, 0.2901, 0.9232], ["O", 0.2795, 0.1788, 0.6754], ["O", 0.8253, 0.5691, 0.6162], ["O", 0.1383, 0.3745, 0.681], ["Al", 0.7474, 0.6161, 0.5699], ["O", 0.7265, 0.0963, 0.6601], ["Al", 0.3316, 0.0262, 0.6881], ["Al", 0.0626, 0.269, 0.584], ["Al", 0.6629, 0.134, 0.5167], ["Al", 0.6682, 0.7927, 0.8393], ["O", 0.0373, 0.2521, 0.7355], ["Al", 0.3159, 0.4507, 0.9184], ["O", 0.7407, 0.2164, 0.8987], ["O", 0.2829, 0.6883, 0.836], ["N", 0.14, 0.202, 0.8176], ["O", 0.5458, 0.2244, 0.9602], ["O", 0.8728, 0.8734, 0.9907], ["O", 0.7009, 0.7708, 0.5699], ["Al", 0.0673, 0.0462, 0.8272], ["O", 0.8166, 0.5221, 0.5307], ["N", 0.3927, 0.062, 0.8191], ["Al", 0.7401, 0.318, 0.8509], ["O", 0.0527, 0.707, 0.8], ["O", 0.7163, 0.5416, 0.9428], ["O", 0.2796, 0.0388, 0.5352], ["O", 0.4403, 0.832, 0.5437], ["N", 0.5391, 0.0455, 0.4904], ["Al", 0.589, 0.6318, 0.9209], ["O", 0.6108, 0.5315, 0.5638], ["O", 0.7179, 0.3142, 0.6119], ["O", 0.3695, 0.4026, 0.6695], ["O", 0.1696, 0.7516, 0.896], ["O", 0.9883, 0.4683, 0.7524], ["Al", 0.1861, 0.2444, 0.7135], ["O", 0.9803, 0.5931, 0.898], ["O", 0.2165, 0.5584, 0.9487], ["O", 0.9975, 0.2036, 0.9461], ["O", 0.4581, 0.6723, 0.6108], ["O", 0.1544, 0.0137, 0.9655], ["Al", 0.9818, 0.5215, 0.5358], ["Al", 0.5234, 0.3525, 0.6873], ["O", 0.5057, 0.2216, 0.6489], ["Al", 0.6716, 0.4479, 0.517], ["O", 0.1142, 0.7866, 0.7227], ["O", 0.2482, 0.1335, 0.8969], ["O", 0.2274, 0.7809, 0.5829], ["O", 0.3604, 0.0286, 0.6259], ["Al", 0.3415, 0.7276, 0.8884], ["Al", 0.5256, 0.0583, 0.6258], ["Al", 0.03, 0.4532, 0.8721], ["O", 0.0489, 0.1664, 0.5399], ["O", 0.4423, 0.3683, 0.5919], ["O", 0.566, 0.1188, 0.5767], ["O", 0.022, 0.0341, 0.8789], ["Al", 0.5448, 0.7929, 0.5847], ["O", 0.8448, 0.2877, 0.7975], ["O", 0.0219, 0.4258, 0.5821], ["Al", 0.7911, 0.8755, 0.5346], ["Al", 0.411, 0.9657, 0.5129], ["Al", 0.2414, 0.4956, 0.6818], ["O", 0.3672, 0.3564, 0.8709], ["O", 0.0977, 0.9838, 0.5952], ["O", 0.6343, 0.4379, 0.8584]]}, "structure_after_r2scan": {"lattice_angstrom": [[10.99, 0.0, 0.0], [0.0, 10.99, 0.0], [0.0, 0.0, 31.646]], "sites_fractional": [["Si", 0.0018, 0.9807, 0.4276], ["Si", 0.2842, 0.2785, 0.4338], ["Si", 0.9772, 0.4675, 0.4368], ["Si", 0.2838, 0.7798, 0.4396], ["Si", 0.4975, 0.9966, 0.4372], ["Si", 0.7836, 0.2528, 0.4295], ["Si", 0.4987, 0.4712, 0.4329], ["Si", 0.7868, 0.7859, 0.4377], ["Ge", 0.129, 0.3755, 0.393], ["Si", 0.3852, 0.1303, 0.3924], ["Ge", 0.1385, 0.862, 0.3899], ["Si", 0.3921, 0.6319, 0.3972], ["Ge", 0.6319, 0.3614, 0.3891], ["Si", 0.8964, 0.1261, 0.3869], ["Ge", 0.6307, 0.8755, 0.3945], ["Si", 0.8805, 0.6259, 0.3969], ["Si", 0.0095, 0.2557, 0.3452], ["Ge", 0.2562, 0.0044, 0.3477], ["Si", 0.0008, 0.7436, 0.3481], ["Ge", 0.2563, 0.5105, 0.3499], ["Si", 0.5014, 0.2476, 0.3455], ["Ge", 0.754, 0.0046, 0.3475], ["Si", 0.5044, 0.7523, 0.3486], ["Ge", 0.7538, 0.505, 0.3486], ["Si", 0.1236, 0.1264, 0.3039], ["Si", 0.3764, 0.3736, 0.3039], ["Si", 0.1236, 0.6264, 0.3039], ["Si", 0.3764, 0.8736, 0.3039], ["Si", 0.6236, 0.1264, 0.3039], ["Si", 0.8764, 0.3736, 0.3039], ["Si", 0.6236, 0.6264, 0.3039], ["Si", 0.8764, 0.8736, 0.3039], ["Si", 0.9986, 0.0014, 0.2614], ["Si", 0.2514, 0.2486, 0.2614], ["Si", 0.9986, 0.5014, 0.2614], ["Si", 0.2514, 0.7486, 0.2614], ["Si", 0.4986, 0.0014, 0.2614], ["Si", 0.7514, 0.2486, 0.2614], ["Si", 0.4986, 0.5014, 0.2614], ["Si", 0.7514, 0.7486, 0.2614], ["Ge", 0.1236, 0.3736, 0.218], ["Si", 0.3764, 0.1264, 0.218], ["Ge", 0.1236, 0.8736, 0.218], ["Si", 0.3764, 0.6264, 0.218], ["Ge", 0.6236, 0.3736, 0.218], ["Si", 0.8764, 0.1264, 0.218], ["Ge", 0.6236, 0.8736, 0.218], ["Si", 0.8764, 0.6264, 0.218], ["Si", 0.9986, 0.2486, 0.1736], ["Ge", 0.2514, 0.0014, 0.1736], ["Si", 0.9986, 0.7486, 0.1736], ["Ge", 0.2514, 0.5014, 0.1736], ["Si", 0.4986, 0.2486, 0.1736], ["Ge", 0.7514, 0.0014, 0.1736], ["Si", 0.4986, 0.7486, 0.1736], ["Ge", 0.7514, 0.5014, 0.1736], ["Si", 0.1236, 0.1264, 0.1302], ["Si", 0.3764, 0.3736, 0.1302], ["Si", 0.1236, 0.6264, 0.1302], ["Si", 0.3764, 0.8736, 0.1302], ["Si", 0.6236, 0.1264, 0.1302], ["Si", 0.8764, 0.3736, 0.1302], ["Si", 0.6236, 0.6264, 0.1302], ["Si", 0.8764, 0.8736, 0.1302], ["Si", 0.9964, 0.0057, 0.0892], ["Si", 0.2454, 0.2503, 0.0856], ["Si", 0.9954, 0.5004, 0.0863], ["Si", 0.25, 0.7461, 0.0893], ["Si", 0.4941, 0.0082, 0.0868], ["Si", 0.7451, 0.2526, 0.0855], ["Si", 0.4978, 0.5044, 0.0867], ["Si", 0.7432, 0.7483, 0.0882], ["Ge", 0.1109, 0.3683, 0.0392], ["Si", 0.3694, 0.1313, 0.0404], ["Ge", 0.1144, 0.8668, 0.0505], ["Si", 0.374, 0.6306, 0.0433], ["Ge", 0.6058, 0.3716, 0.0401], ["Si", 0.8724, 0.1245, 0.0436], ["Ge", 0.6123, 0.8715, 0.0455], ["Si", 0.8616, 0.6204, 0.0448], ["Si", 0.9665, 0.2561, 0.9952], ["Ge", 0.2526, 0.9723, 0.0053], ["Si", 0.965, 0.7711, 0.009], ["Ge", 0.2616, 0.4863, 0.0007], ["Si", 0.4595, 0.2767, 0.9932], ["Ge", 0.759, 0.9777, 0.0031], ["Si", 0.4727, 0.7747, 0.9994], ["Ge", 0.7602, 0.4726, 0.9962], ["O", 0.9465, 0.9473, 0.7892], ["Al", 0.5541, 0.0627, 0.8334], ["O", 0.0762, 0.434, 0.8183], ["Al", 0.7826, 0.9474, 0.7902], ["Al", 0.621, 0.1198, 0.9259], ["N", 0.2397, 0.545, 0.7408], ["O", 0.3849, 0.3824, 0.4463], ["Al", 0.0042, 0.8107, 0.7619], ["Al", 0.2991, 0.7086, 0.5355], ["O", 0.0745, 0.017, 0.4697], ["O", 0.4887, 0.4509, 0.7282], ["Al", 0.3045, 0.9248, 0.7811], ["Al", 0.4755, 0.4526, 0.8544], ["O", 0.2084, 0.2127, 0.5962], ["Al", 0.1458, 0.7538, 0.838], ["O", 0.0014, 0.6382, 0.5634], ["O", 0.932, 0.8698, 0.5536], ["O", 0.5286, 0.7303, 0.8159], ["O", 0.7511, 0.7724, 0.4875], ["O", 0.2374, 0.7452, 0.4869], ["O", 0.2354, 0.618, 0.6614], ["O", 0.6725, 0.9454, 0.832], ["Al", 0.9482, 0.0346, 0.5627], ["Al", 0.7473, 0.7074, 0.74], ["O", 0.0, 0.7384, 0.6325], ["O", 0.7262, 0.0509, 0.7514], ["O", 0.7044, 0.6694, 0.8778], ["Al", 0.3387, 0.2573, 0.6308], ["Al", 0.262, 0.7149, 0.7147], ["Al", 0.2325, 0.0466, 0.5875], ["N", 0.2566, 0.0358, 0.7403], ["Al", 0.6388, 0.0863, 0.7038], ["O", 0.3674, 0.8694, 0.9839], ["O", 0.1491, 0.3665, 0.8957], ["O", 0.6184, 0.239, 0.7226], ["Al", 0.0902, 0.6407, 0.9289], ["O", 0.8668, 0.3689, 0.4468], ["N", 0.8587, 0.3521, 0.9743], ["O", 0.3367, 0.5604, 0.543], ["Al", 0.9742, 0.5731, 0.6144], ["O", 0.5595, 0.8814, 0.6259], ["O", 0.7594, 0.7854, 0.7882], ["N", 0.8665, 0.3831, 0.8768], ["O", 0.7023, 0.0144, 0.9534], ["O", 0.5444, 0.7212, 0.959], ["Al", 0.0953, 0.0731, 0.9207], ["O", 0.6305, 0.2851, 0.5296], ["O", 0.9337, 0.1559, 0.6046], ["Al", 0.7546, 0.4242, 0.6399], ["O", 0.988, 0.5404, 0.6709], ["Al", 0.0536, 0.8017, 0.5833], ["Al", 0.3579, 0.4353, 0.7597], ["O", 0.4211, 0.503, 0.8041], ["O", 0.3722, 0.8587, 0.8857], ["Al", 0.2826, 0.1472, 0.7841], ["Al", 0.5719, 0.2644, 0.5817], ["O", 0.5148, 0.0697, 0.8873], ["Al", 0.0948, 0.5392, 0.7757], ["Al", 0.2213, 0.2531, 0.8643], ["O", 0.2316, 0.2275, 0.4777], ["Al", 0.5104, 0.834, 0.6777], ["N", 0.3421, 0.8236, 0.676], ["O", 0.8599, 0.3272, 0.668], ["O", 0.2982, 0.2858, 0.7539], ["Al", 0.987, 0.3837, 0.6986], ["Al", 0.0063, 0.3023, 0.7842], ["O", 0.8892, 0.7617, 0.7218], ["O", 0.6193, 0.4556, 0.6659], ["O", 0.1646, 0.8985, 0.8133], ["O", 0.0347, 0.7002, 0.9727], ["O", 0.7817, 0.026, 0.5382], ["O", 0.3414, 0.776, 0.7615], ["Al", 0.8097, 0.195, 0.6357], ["Al", 0.3073, 0.7254, 0.6288], ["O", 0.6036, 0.7223, 0.7054], ["O", 0.5823, 0.5009, 0.4739], ["Al", 0.3636, 0.0121, 0.878], ["O", 0.8893, 0.8929, 0.4415], ["O", 0.5088, 0.9942, 0.6944], ["Al", 0.8075, 0.5387, 0.8943], ["O", 0.6313, 0.1955, 0.8162], ["Al", 0.6026, 0.55, 0.7109], ["Al", 0.9979, 0.6997, 0.685], ["Al", 0.3996, 0.6657, 0.7988], ["O", 0.7317, 0.5542, 0.7404], ["O", 0.3763, 0.9003, 0.4547], ["N", 0.359, 0.3775, 0.9709], ["Al", 0.4452, 0.5106, 0.5765], ["Al", 0.7128, 0.2117, 0.769], ["Al", 0.1583, 0.11, 0.501], ["O", 0.7395, 0.1741, 0.4687], ["N", 0.4332, 0.5672, 0.8968], ["O", 0.0326, 0.4997, 0.4831], ["Al", 0.8583, 0.276, 0.9224], ["O", 0.2733, 0.1576, 0.6725], ["O", 0.8089, 0.5545, 0.6141], ["O", 0.1366, 0.3542, 0.6796], ["Al", 0.7363, 0.6026, 0.5666], ["O", 0.7176, 0.0818, 0.6568], ["Al", 0.327, 0.0055, 0.686], ["Al", 0.0542, 0.2547, 0.582], ["Al", 0.6586, 0.122, 0.5133], ["Al", 0.6629, 0.7735, 0.8357], ["O", 0.0314, 0.2325, 0.7329], ["Al", 0.313, 0.4362, 0.9179], ["O", 0.7353, 0.2001, 0.8967], ["O", 0.2797, 0.6715, 0.8337], ["N", 0.136, 0.1858, 0.8152], ["O", 0.5394, 0.2182, 0.9564], ["O", 0.8741, 0.8699, 0.988], ["O", 0.6919, 0.7576, 0.5663], ["Al", 0.0638, 0.0295, 0.8255], ["O", 0.8067, 0.5079, 0.528], ["N", 0.389, 0.0412, 0.8163], ["Al", 0.7344, 0.3007, 0.8499], ["O", 0.0476, 0.6889, 0.7977], ["O", 0.7124, 0.5315, 0.9411], ["O", 0.2737, 0.0283, 0.5324], ["O", 0.4307, 0.8197, 0.5425], ["N", 0.5345, 0.0326, 0.4883], ["Al", 0.5841, 0.6201, 0.9202], ["O", 0.6006, 0.5175, 0.5611], ["O", 0.7112, 0.2994, 0.609], ["O", 0.3632, 0.3853, 0.6667], ["O", 0.163, 0.7347, 0.8929], ["O", 0.9868, 0.4498, 0.7492], ["Al", 0.183, 0.2159, 0.7129], ["O", 0.9741, 0.5778, 0.8959], ["O", 0.2133, 0.5467, 0.9459], ["O", 0.9926, 0.1909, 0.9449], ["O", 0.4516, 0.661, 0.609], ["O", 0.1574, 0.999, 0.9621], ["Al", 0.9717, 0.5068, 0.5325], ["Al", 0.5156, 0.3357, 0.6857], ["O", 0.4998, 0.2068, 0.6474], ["Al", 0.6622, 0.4347, 0.5141], ["O", 0.1078, 0.7674, 0.72], ["O", 0.2428, 0.1153, 0.8935], ["O", 0.2175, 0.7575, 0.5828], ["O", 0.3597, 0.0193, 0.6207], ["Al", 0.3341, 0.7081, 0.8872], ["Al", 0.5242, 0.0465, 0.6237], ["Al", 0.0229, 0.4363, 0.8711], ["O", 0.0436, 0.1536, 0.5377], ["O", 0.4353, 0.352, 0.5894], ["O", 0.5655, 0.1054, 0.5745], ["O", 0.0159, 0.0207, 0.8768], ["Al", 0.538, 0.7816, 0.5828], ["O", 0.8422, 0.2691, 0.7956], ["O", 0.0096, 0.4114, 0.5795], ["Al", 0.7847, 0.8625, 0.5313], ["Al", 0.4055, 0.9541, 0.511], ["Al", 0.2389, 0.4747, 0.6845], ["O", 0.361, 0.342, 0.8696], ["O", 0.0938, 0.9667, 0.5921], ["O", 0.6285, 0.4192, 0.8551]]}, "definitions": "The barrier for holes is the channel's valence edge less the insulator's, and that for electrons is the insulator's conduction edge less the channel's. By our own rule, the glass's valence edge passes over one filled level for every 20 anions, which in oxides usually puts it 0.2 to 0.7 eV under the highest, and with nitrogen can put it further. Its conduction edge passes over up to as many empty levels that are spread over fewer than ten atoms.", "notes_on_the_results": {"why_null": "On silicon, melts by this potential put the conduction edges of Al₂O₃, AlN and ZrO₂ 0.9 to 1.7 eV below those from internal photoemission. Si₃Ge wasn't compared, but its faces are mostly silicon, so its barriers are left null too where the cations are mostly Al or mostly Zr."}, "run_times": ["r²SCAN and HSE06 on the channel's crystal in our DFT code (8 atoms): 120 s on 16 vCPUs (Intel Xeon).", "melt, quench and vibrations of the glass with PET-MAD, 6 runs (124 atoms): 1,336 to 3,092 s each on 4 vCPUs (AMD EPYC, Intel Xeon).", "r²SCAN relaxation of the glass in our DFT code, 6 runs (124 atoms): 96 to 401 s each on 16 vCPUs (AMD EPYC, Intel Xeon).", "levels of the glass in our DFT code, once with HSE06 and twice with dielectric-dependent PBE0, 6 runs (124 atoms): 102 to 258 s each on 16 vCPUs (AMD EPYC, Intel Xeon).", "melt and quench of the insulator on the channel with PET-MAD, 10 runs (244 atoms): 1,155 to 2,596 s each on 16 vCPUs (AMD EPYC).", "r²SCAN relaxation of the stack in our DFT code, 10 runs (244 atoms): 117 to 360 s each on 16 vCPUs (AMD EPYC, Intel Xeon)."]}